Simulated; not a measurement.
{"formula": "Rb2MnCl6", "space_group": "Fm-3m", "property": "magnetic ordering temperature, exchange couplings and magnons", "method": {"name": "r²SCAN+U+rVV10 (U = 1.7 eV on Mn) fit to collinear orders' energies, with a classical Monte Carlo", "program": "The DFT code and UppASD 6.0.2", "known_error": "On oxides and fluorides with a U it was mostly too low, and came within a quarter of the measured ordering temperature for 7 of 9 in our first test but only 1 of 11 in a second, where it gave 0.1 to 2 times the measured one, and it was far too high for a ferromagnetic iodide."}, "notes": ["The couplings are from the energies of collinear orders, with the relaxed crystal held. 8 runs were made, in cells of up to 36 atoms. The k-meshes have 12 to 36 points.", "The Curie–Weiss temperature is much rougher than an ordering temperature, and can have the wrong sign where couplings compete.", "A coupling's neighbours are the number of such pairs that an atom of its first site has, on average.", "With the same couplings, quantum spins S would have mean-field and Curie–Weiss temperatures (S + 1)/S times as large as these classical ones.", "With a U the couplings and magnons may still be too strong. Classical spins order too low, which can hide that in the temperature.", "The remaining notes are on the crystal's structure and ground state.", "In our tests on five chlorides and bromides, the gap in r²SCAN with a U was up to 1.5 eV too narrow.", "r²SCAN+U+rVV10 can choose the wrong magnetic order, or give one to a crystal that really has none."], "caution": "Some of these results are doubtful; see the notes after them.", "structure": {"cell": {"a": 9.758}, "sites": [["Rb", "8c", 0.25, 0.25, 0.25], ["Mn", "4a", 0, 0, 0], ["Cl", "24e", 0.235, 0, 0]], "relaxed_in": "r²SCAN+U+rVV10 (U = 1.7 eV on Mn)", "starting_structure": "a measured one from the Crystallography Open Database"}, "values": {"neel_temperature_K": null, "mean_field_temperature_K": 7.0, "curie_weiss_temperature_K": -21, "model_keeps_the_order": true, "magnon_bandwidth_meV": 2.4, "fastest_magnon_speed_km_per_s": 1.8, "mean_spins_with_what_they_induce_μB": {"Mn": 3.0}, "chief_couplings": [{"pair": "Mn–Mn", "distance_Å": 6.9, "neighbours": 12, "spins": "67% opposed", "J_meV": -0.45}]}, "measured": ["Measured: Curie-Weiss temperature -26 K (K2PtCl6 type)."], "ground_state": {"method": "r²SCAN+U+rVV10", "program": "dft", "energy_above_hull_meV_per_atom": 0, "magnetic_order": "antiferromagnetic"}, "notes_on_the_results": {"notes": ["They are fitted to E = −Σ J e·e over pairs of unit vectors, so a positive J favours parallel spins. There is 1 coupling, out to 6.9 Å, which takes in those of longer bonds. The fit misses the energies by 0.08 meV per spin, where those energies span 3.6 meV per spin. So large a misfit could hide weak couplings that matter, so the results are rough.", "All of one atom's couplings add up to: Mn +1.81 meV. In such a sum each counts as positive where it favours this order. In the model, parallel spins lie 3.6 meV per spin above this order, with the structure held.", "In the model this order is stable against every small turn, so no spiral, canting or other order lies lower.", "In a classical Monte Carlo (UppASD) it orders at 2.3 K, against 7.0 K in mean field. In two directions or three the order has next to no stiffness against a slow twist, since its couplings are weak there, or cancel. The Monte Carlo's figure then rests on what little holds the order together, and on the shape of the sample that was simulated, so it isn't given as a value. Whether and where the real crystal orders would also depend on quantum fluctuations and on the anisotropy, which is left out.", "The magnons are from linear spin-wave theory without anisotropy. The long waves' speed in the slowest direction couldn't be settled."]}, "run_times": {"this_property": ["r²SCAN+U+rVV10 single point, 4 runs (18 atoms, spin-polarised): from 13 s (25 k-points) to 20 s (36 k-points) on 4 vCPUs (AMD EPYC), summing to 64 s.", "r²SCAN+U+rVV10 single point, 4 runs (36 atoms, spin-polarised): from 11 s (16 k-points) to 15 s (12 k-points) on 16 vCPUs (AMD EPYC), summing to 52 s.", "UppASD, classical Heisenberg Monte Carlo temperature scan with the model's ground state and spin waves (2 spins and 12 couplings per cell, supercells of some thousands of spins): 21 s on 16 vCPUs (AMD EPYC).", "Together these used 24 vCPU-minutes."]}}